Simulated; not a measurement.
{"material": "amorphous Nb₃₈Ti₂₈W₁₈Zr₁₆ oxide", "family": "optical oxide films and glasses", "design": {"base": "Nb", "second": "Ti", "second_percent": 28, "third": "Zr", "third_percent": 16, "fourth": "W", "fourth_percent": 18}, "nominal_atomic_percent": {"Nb": 11.28, "O": 70.33, "Ti": 8.31, "W": 5.34, "Zr": 4.75}, "method": "One cell of this glass, which learned potentials quenched from the melt and DFT then relaxed. One cell's values scatter about the glass's. Springs kept the hot anions from pairing. So fast a quench leaves more disorder than a real glass has, and the composition may really crystallise or unmix. VASP then calculated the cells in r²SCAN+rVV10 at one k-point, without spin. A cell counts as relaxed if no force is over 0.15 eV/Å. A learned potential proposes how the ions follow a strain or a field, and directions in which it slides are pinned. That can leave one cell's modulus a fifth too high. The moduli are Voigt's averages, an upper bound. Neighbours are counted within 1.32 times the cation's usual distance to its three nearest anions, and their means are over the cations. The mean bond length averages each kind of bond's median. The formation energy is from the elements' crystals and molecules, whose runs had their own cutoff and k-meshes, with no correction. The electrons' responses are plain r²SCAN's. The spectrum is of independent electrons on a finer mesh, with the empty bands raised by HSE06's shift. Tauc's line is fitted where α is 30,000 to 200,000 per cm, and no gap is given where it ends well below the cells' lowest transitions. The index is at 633 nm, from ε∞ in a finite field, with that spectrum's dispersion.", "check_against_measurements": {"summary": "Against measurements on dense films and bulk glasses of oxides and oxynitrides, this method's mean error, and its root-mean-square error in a change, were: density 1% low and 5% (45 cases); Young's modulus 18% low and 21% (29 cases); index 1% high and 3% (34 cases); dielectric constant κ 3% low and 37% (76 cases); Tauc gap 13% low and 23% (31 cases, and 1 with no value). Over amorphous materials of all sorts, they were 1% high and 2% for 50 bond lengths, and 1% high and 13% for 53 coordination numbers. No formation energy or thermal conductivity was compared.", "properties": {"density": {"bar": "met", "least_change_taken_as_resolved": "12%"}, "Young's modulus": {"bar": "missed, with an error in a change of 21% (23% among films), against a bar of 11% and 64% for predicting no change", "least_change_taken_as_resolved": "26%"}, "refractive index": {"bar": "missed, with an error in a change of 4.1% among films, against a bar of 3.5% and 19% for predicting no change", "least_change_taken_as_resolved": "7%"}, "dielectric constant κ": {"bar": "missed, with an error in a change of 37% (45% among films), against a bar of 15% and 90% for predicting no change", "least_change_taken_as_resolved": "57%"}, "Tauc gap": {"bar": "missed, with an error in a change of 23%, against a bar of 9% and 39% for predicting no change", "least_change_taken_as_resolved": "26%"}, "mean bond length": {"bar": "missed, with an error in a change of 2.7% among films, against a bar of 2% and 22% for predicting no change", "least_change_taken_as_resolved": "4%"}, "mean coordination number": {"bar": "missed, with an error in a change of 13% (15% among films), against a bar of 10% and 69% for predicting no change", "least_change_taken_as_resolved": "17%"}}}, "atoms_in_the_cell": {"Nb": 12, "O": 71, "Ti": 9, "W": 5, "Zr": 4}, "density_g_per_cm3": 4.734, "youngs_modulus_gpa": 77.797, "mean_coordination": 5.6, "mean_bond_length_angstrom": 1.947, "formation_energy_ev_per_atom": -2.924, "static_dielectric_constant": 24.003, "refractive_index": 2.196, "tauc_gap_ev": 4.084, "bulk_modulus_gpa": 64.891, "shear_modulus_gpa": 29.918, "electronic_dielectric_constant": 4.562, "hse06_gap_between_levels_at_gamma_ev": 4.024, "failures": [], "structure_from_the_learned_potential": {"cubic_cell_side_angstrom": 11.201, "positions_angstrom": {"Nb": [[5.019, 7.239, 0.032], [2.939, 6.034, 6.132], [10.63, 1.758, 8.302], [4.213, 2.351, 8.402], [1.789, 0.291, 4.484], [0.45, 5.603, 4.207], [1.343, 6.134, 11.108], [7.553, 9.603, 1.332], [8.957, 10.592, 6.626], [7.379, 3.816, 2.897], [5.612, 3.922, 10.731], [4.55, 3.037, 4.776]], "O": [[4.346, 7.145, 7.074], [7.508, 0.328, 5.913], [6.555, 5.133, 3.897], [1.334, 4.841, 6.029], [8.428, 5.164, 9.684], [5.329, 2.265, 6.379], [10.139, 0.799, 6.311], [3.297, 6.78, 10.474], [5.883, 2.545, 3.658], [5.949, 5.786, 10.469], [6.754, 7.859, 5.643], [6.818, 9.033, 2.896], [8.692, 1.946, 8.19], [10.789, 9.33, 7.383], [7.502, 7.633, 8.747], [4.195, 4.731, 5.769], [6.491, 3.63, 1.263], [10.291, 4.42, 4.723], [4.189, 4.715, 0.705], [8.773, 8.162, 1.264], [0.409, 1.421, 3.953], [5.572, 3.683, 8.803], [1.091, 7.476, 9.682], [1.197, 4.375, 2.983], [8.414, 10.399, 8.382], [10.825, 5.408, 8.365], [10.878, 9.843, 10.821], [4.879, 8.445, 9.458], [9.157, 9.193, 5.395], [2.702, 2.658, 1.616], [8.594, 6.151, 6.873], [10.637, 7.063, 5.457], [2.143, 6.562, 4.5], [6.278, 0.929, 8.443], [3.072, 10.773, 3.127], [3.11, 0.343, 0.397], [1.746, 7.764, 6.799], [0.973, 9.776, 4.63], [5.02, 10.443, 5.309], [5.691, 10.915, 1.495], [4.088, 2.695, 10.418], [2.817, 3.237, 7.719], [0.577, 2.904, 9.299], [3.814, 8.882, 0.954], [8.925, 10.932, 1.566], [2.172, 6.269, 1.563], [2.665, 1.166, 9.24], [11.083, 2.99, 6.875], [6.527, 8.529, 11.197], [3.173, 1.869, 4.544], [8.668, 4.977, 2.053], [2.405, 5.707, 8.081], [4.511, 7.929, 4.574], [7.385, 10.689, 10.549], [1.798, 0.382, 6.313], [7.035, 2.339, 10.511], [8.357, 6.994, 3.733], [8.591, 2.589, 3.784], [10.912, 6.758, 2.93], [4.096, 0.546, 7.53], [10.753, 6.229, 0.413], [0.379, 0.221, 8.555], [6.132, 9.683, 7.426], [5.376, 6.891, 1.824], [0.5, 1.216, 0.721], [3.524, 9.422, 7.131], [3.886, 4.424, 3.344], [1.683, 4.3, 11.081], [9.603, 1.122, 10.217], [1.993, 9.582, 9.072], [9.88, 7.783, 9.361]], "Ti": [[6.719, 9.057, 9.225], [10.31, 0.157, 0.402], [8.654, 7.396, 5.42], [9.529, 6.572, 1.809], [2.404, 11.036, 7.991], [0.399, 8.545, 5.932], [5.785, 0.389, 6.578], [0.091, 9.04, 9.262], [1.08, 4.343, 7.814]], "W": [[7.709, 1.036, 9.559], [2.84, 4.41, 1.932], [9.166, 6.272, 8.611], [3.96, 10.534, 1.543], [4.99, 8.776, 6.155]], "Zr": [[10.204, 2.461, 4.928], [3.014, 7.82, 8.656], [1.974, 2.134, 10.917], [6.212, 7.183, 3.636]]}}, "structure_relaxed_by_dft": {"cubic_cell_side_angstrom": 11.163, "positions_angstrom": {"Nb": [[4.862, 7.011, 0.149], [3.027, 6.178, 5.997], [10.612, 1.788, 8.23], [4.204, 2.388, 8.35], [1.836, 0.33, 4.448], [0.461, 5.637, 4.156], [1.196, 6.126, 11.032], [7.428, 9.542, 1.404], [9.031, 10.549, 6.538], [7.337, 3.74, 2.894], [5.605, 3.889, 10.695], [4.556, 3.111, 4.691]], "O": [[4.39, 7.116, 7.211], [7.51, 0.26, 5.862], [6.493, 4.997, 3.974], [1.428, 4.919, 5.915], [8.49, 5.074, 9.678], [5.375, 2.335, 6.308], [10.136, 0.864, 6.234], [3.182, 6.672, 10.429], [5.832, 2.446, 3.589], [6.006, 5.753, 10.486], [6.772, 7.831, 5.679], [6.72, 8.95, 2.973], [8.709, 2.062, 8.216], [10.859, 9.384, 7.214], [7.47, 7.459, 8.868], [4.217, 4.805, 5.718], [6.406, 3.56, 1.262], [10.254, 4.465, 4.706], [4.157, 4.867, 0.655], [8.711, 8.145, 1.289], [0.471, 1.45, 3.891], [5.617, 3.661, 8.768], [1.03, 7.516, 9.679], [1.171, 4.344, 2.943], [8.657, 10.499, 8.317], [10.832, 5.441, 8.312], [10.8, 9.826, 10.803], [4.817, 8.29, 9.574], [9.144, 9.114, 5.321], [2.757, 2.668, 1.542], [8.549, 6.082, 6.856], [10.623, 7.042, 5.44], [2.069, 6.699, 4.398], [6.378, 0.921, 8.285], [3.13, 10.771, 3.112], [3.045, 0.314, 0.336], [1.824, 7.818, 6.732], [0.981, 9.793, 4.504], [5.059, 10.307, 5.358], [5.652, 10.841, 1.419], [4.042, 2.748, 10.359], [2.852, 3.283, 7.626], [0.593, 2.938, 9.224], [3.728, 8.8, 0.968], [8.807, 10.892, 1.578], [2.056, 6.275, 1.515], [2.669, 1.198, 9.164], [11.132, 3.011, 6.796], [6.405, 8.389, 0.165], [3.177, 1.923, 4.576], [8.567, 4.914, 2.033], [2.409, 5.752, 8.0], [4.423, 7.651, 4.821], [7.315, 10.522, 10.398], [1.824, 0.346, 6.29], [6.952, 2.223, 10.477], [8.274, 6.895, 3.722], [8.572, 2.555, 3.764], [10.821, 6.769, 2.885], [4.147, 0.59, 7.476], [10.581, 6.196, 0.375], [0.354, 0.225, 8.56], [6.21, 9.52, 7.578], [5.241, 6.822, 1.972], [0.474, 1.23, 0.747], [3.605, 9.416, 7.276], [3.849, 4.437, 3.271], [1.612, 4.276, 11.093], [9.543, 1.103, 10.235], [1.959, 9.583, 9.075], [9.86, 7.845, 9.156]], "Ti": [[6.603, 8.848, 9.394], [10.237, 0.149, 0.464], [8.666, 7.325, 5.392], [9.401, 6.543, 1.819], [2.455, 10.983, 7.956], [0.479, 8.539, 5.805], [5.807, 0.52, 6.485], [0.043, 9.133, 9.179], [1.117, 4.413, 7.707]], "W": [[7.729, 0.979, 9.502], [2.766, 4.428, 1.865], [9.119, 6.247, 8.587], [3.91, 10.474, 1.486], [5.082, 8.725, 6.314]], "Zr": [[10.226, 2.505, 4.876], [2.957, 7.782, 8.674], [1.912, 2.127, 10.85], [6.119, 7.066, 3.732]]}}, "run_times": ["melt and quench on the learned potential PET-MAD-S 1.6 (with VASP's single points, to correct its pressure), 6 runs (98 to 101 atoms): 3,977 to 8,525 s each on 4 vCPUs (AMD EPYC, Intel Xeon).", "r²SCAN+rVV10 relaxation in VASP, 6 runs (98 to 101 atoms): 600 to 4,103 s each on 16 vCPUs (AMD EPYC, Intel Xeon).", "r²SCAN response to a field in VASP, 4 runs (98 to 101 atoms): 1,848 to 11,251 s each on 16 vCPUs (AMD EPYC, Intel Xeon).", "r²SCAN+rVV10 force constants in VASP, 4 runs (98 to 101 atoms): 913 to 1,241 s each on 16 vCPUs (AMD EPYC).", "r²SCAN+rVV10 elastic constants in VASP, 6 runs (98 to 101 atoms): 1,010 to 2,121 s each on 16 vCPUs (AMD EPYC, Intel Xeon).", "HSE06 levels in VASP, 4 runs (98 to 101 atoms): 352 to 788 s each on 16 vCPUs (AMD EPYC, Intel Xeon).", "r²SCAN optical spectrum in VASP, 4 runs (98 to 101 atoms): 720 to 1,583 s each on 16 vCPUs (AMD EPYC, Intel Xeon)."]}